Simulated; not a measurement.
{"material": "amorphous SiO₂/largely crystalline HfO₂ with an oxide layer of 75% Sn and 25% C", "family": "dipole layers between amorphous silica and largely crystalline hafnia", "design": {"dopant": "C", "codopant": "Sn", "share": 75}, "added_cations_1e14_per_cm2": {"C": 1.81, "Sn": 5.44}, "method": "Learned potentials made this structure. NEP89 quenched the two films, and PET-MAD relaxed them, and then, with every mass set to 25 u, melted the middle of the stack at 5000 K, held it at 3200 K for 4.5 ps, cooled it to 1400 K in 9 ps and then to 100 K, and relaxed it. r²SCAN at 500 eV (PAW, Γ point, dipole correction) then relaxed it for up to 12 steps, towards 0.12 eV/Å. Atoms tagged 0 stayed where the potentials put them, and those tagged 2 moved as one body. The undoped stacks' and crystalline oxides' values were calculated beforehand in the DFT code, with the same PAW files. A threshold shift is the vacuum step of a blank, which is the same stack with a layer of HfO₂, less this stack's. In trials with C alone, no chain of bonds joined the silica to the hafnia in 12 of 16 cells. The shift of such a cell is that of two separate faces with the oxide between them, and not of a bonded gate stack. About half of the carbon was free CO₂.", "check_against_measurements": "This method missed its check: for six elements, differences between mean shifts were 0.32 V off, where 0.25 was allowed and predicting no change gives 0.44. That supports a large change's direction, and not its size. The other quantities are unchecked. No measured shift was compared for C. No measured shift was compared for Sn.", "limits": "There is no silicon channel, gate metal or fixed charge, and the layer was put at the interface by hand. The potentials have no explicit long-range electrostatics. PET-MAD's energies favour large dipoles more than r²SCAN's do, so it probably exaggerates differences between layers. The slab's free faces can set its gap. The melt's height is fixed by an assumed volume for each oxide, which the added thickness mostly repeats.", "note": "This is one small glass. Its step scatters from glass to glass by 0.6 to 1.2 V, depending on the layer, so only the mean of many is a prediction. A state's shares are as the DFT code divides it among the atoms, and another division would give other shares.", "zero_of_the_shifts": "The blank only adds HfO₂ to HfO₂, which should shift nothing, yet its vacuum step lies 0.26 ± 0.05 V from that of the stack with no layer, for an unknown cause. So the zero of these shifts is unsure by about that much, and those from the blank were mostly more negative than the measured ones. This layer's mean shift is negative from the blank and positive from the stack with no layer, so the calculation doesn't show which way it moves a threshold.", "threshold_shift_of_all_cells_V": {"mean": -0.036, "standard_error": 0.083, "cells": 109, "mean_from_the_stack_with_no_layer": 0.243}, "r2SCAN": {"vacuum_step_hafnia_less_silica_eV": -1.487, "slab_gap_eV": 3.035, "highest_filled_state_shares": {"Si": 0.0, "O": 0.95, "Hf": 0.05, "Sn": 0.0, "C": 0.0}, "lowest_empty_state_shares": {"Si": 0.04, "O": 0.56, "Hf": 0.09, "Sn": 0.29, "C": 0.02}, "threshold_shift_V": 0.327, "largest_force_left_eV_per_angstrom": 0.094, "dopants": {"C": {"effective_coordination_number": 2.98, "oxygen_bond_angstrom": 1.279, "share_of_its_oxygens_on_Si": 0.0, "share_of_its_oxygens_on_Hf": 0.5}, "Sn": {"effective_coordination_number": 4.95, "oxygen_bond_angstrom": 2.012, "share_of_its_oxygens_on_Si": 0.58, "share_of_its_oxygens_on_Hf": 0.27}}, "Si_O_Si_bridges": 36, "oxygens_on_one_Si": 24, "O_O_bonds": 0}, "structure_from_the_learned_potentials": {"cell_angstrom": [10.5, 10.5, 30.0], "elements": "Si Si O O Si O Si O Si Si O O O O O O Si O O Si O O Si O O O O O Si O O O O Si O O Si Si O O Si O Si Si O O Si Si O O O O O O Si O O O O O O O Si O O Si O Si Si O O Si O O O O O O Hf O Hf O O O Hf O O O O O O O Hf O O Hf O O O Hf O Hf Hf Hf Hf O Hf O Hf Hf O Hf O O O O O Hf O O Hf Hf O O Hf Hf O O O O O O O O O Hf Hf O O O Hf O Hf Hf O Sn O Sn Sn O O O O O O O O O C O O O O Sn C Sn Sn O", "tags": "010100001110000111011110010011111110011000011100010101100011100111101110222111122111211111221222111121221221211221212112212121111211122211211112111111111111111111111111", "positions_angstrom": [[4.026, 0.804, 6.279], [5.216, 1.568, 12.465], [7.85, 9.579, 5.433], [8.011, 5.502, 9.715], [6.425, 9.243, 6.191], [7.815, 1.216, 8.647], [9.622, 6.257, 6.108], [5.628, 2.714, 8.926], [7.619, 4.3, 13.08], [2.672, 2.66, 10.851], [1.994, 9.82, 9.612], [0.784, 2.546, 5.588], [5.471, 4.987, 5.639], [0.204, 5.222, 5.408], [9.85, 6.064, 7.727], [6.571, 7.626, 10.124], [6.912, 2.044, 9.777], [3.878, 2.005, 11.659], [6.724, 6.075, 7.7], [6.672, 6.234, 9.312], [10.281, 4.376, 9.781], [3.406, 4.036, 10.204], [8.84, 4.392, 10.463], [9.876, 7.841, 5.761], [8.093, 5.905, 5.599], [8.834, 7.247, 11.334], [2.8, 4.302, 5.527], [1.184, 4.244, 7.601], [8.994, 5.283, 15.388], [7.321, 8.933, 12.527], [1.588, 6.197, 9.305], [2.231, 1.913, 9.505], [5.173, 0.124, 13.143], [4.719, 4.056, 9.185], [5.406, 5.357, 9.821], [3.598, 0.368, 7.813], [8.024, 10.09, 8.557], [2.148, 9.068, 11.073], [4.948, 2.538, 13.897], [4.524, 2.376, 6.123], [1.084, 0.961, 5.891], [5.212, 10.276, 5.807], [9.383, 9.387, 6.003], [7.72, 8.361, 11.054], [8.041, 3.04, 10.274], [2.114, 3.394, 14.866], [1.238, 4.073, 5.989], [2.177, 0.593, 8.601], [4.113, 4.438, 7.78], [9.359, 8.189, 14.144], [6.049, 7.687, 5.792], [5.924, 6.129, 17.802], [2.629, 0.649, 5.411], [8.194, 9.58, 10.076], [7.974, 9.062, 14.039], [6.734, 9.429, 7.793], [9.28, 9.691, 7.608], [1.032, 0.646, 7.479], [6.313, 1.512, 11.223], [1.442, 3.148, 11.684], [0.724, 8.537, 11.599], [10.432, 10.447, 5.31], [4.257, 4.004, 6.223], [8.377, 0.084, 14.389], [3.148, 4.996, 12.708], [1.673, 1.987, 15.605], [2.688, 10.139, 12.131], [0.467, 5.274, 8.621], [4.807, 4.947, 17.349], [3.189, 7.777, 11.031], [6.965, 8.469, 15.173], [6.55, 6.152, 6.106], [5.619, 9.829, 23.878], [8.084, 8.41, 22.536], [3.069, 9.952, 23.991], [7.167, 6.211, 20.426], [8.713, 1.295, 18.323], [0.29, 1.045, 21.916], [4.725, 4.652, 13.772], [0.092, 9.98, 24.034], [9.92, 1.406, 23.681], [2.306, 9.771, 17.813], [0.388, 8.268, 21.987], [9.016, 3.755, 16.004], [9.687, 4.743, 23.549], [1.864, 6.521, 20.128], [8.694, 4.35, 18.685], [8.638, 8.602, 18.083], [6.589, 1.532, 16.658], [0.428, 4.772, 21.96], [3.18, 6.61, 23.919], [8.108, 4.558, 22.364], [4.896, 2.938, 20.172], [0.684, 3.069, 23.828], [8.553, 6.435, 24.009], [6.84, 10.014, 22.308], [10.357, 5.522, 14.473], [2.044, 10.186, 20.316], [5.95, 3.75, 21.635], [9.877, 3.054, 17.825], [5.648, 1.354, 22.073], [1.841, 8.439, 19.379], [4.324, 8.292, 23.43], [2.013, 3.065, 22.302], [6.82, 0.662, 18.503], [2.836, 8.319, 22.015], [1.725, 10.016, 22.385], [5.0, 6.069, 21.846], [4.375, 1.106, 23.682], [7.77, 4.038, 20.326], [4.493, 4.947, 19.691], [9.746, 8.085, 23.586], [0.493, 6.495, 23.89], [5.579, 8.479, 21.575], [2.914, 4.857, 22.075], [6.661, 2.507, 19.447], [5.901, 1.796, 24.69], [2.413, 4.874, 19.125], [7.602, 10.474, 20.335], [8.771, 3.015, 24.39], [7.05, 6.384, 22.492], [4.859, 2.173, 16.146], [8.159, 0.925, 22.96], [8.683, 6.347, 16.533], [4.443, 4.993, 23.584], [2.39, 1.121, 18.823], [6.221, 9.15, 17.879], [3.872, 8.079, 19.032], [4.801, 3.372, 17.913], [3.6, 3.07, 23.753], [10.258, 2.547, 13.613], [4.465, 7.778, 16.184], [2.73, 1.949, 16.901], [5.672, 6.822, 23.866], [2.854, 1.201, 22.161], [1.807, 6.52, 22.321], [8.944, 1.911, 14.799], [3.234, 8.242, 14.368], [6.132, 4.348, 24.37], [8.976, 2.609, 20.904], [9.476, 0.856, 20.203], [0.944, 4.164, 18.12], [5.261, 6.85, 20.08], [6.961, 2.863, 23.45], [4.357, 0.131, 15.806], [4.266, 9.412, 17.45], [2.773, 2.892, 20.056], [7.201, 7.573, 16.906], [2.539, 5.944, 11.011], [6.165, 4.64, 12.452], [4.582, 0.774, 18.732], [7.573, 2.822, 13.686], [0.239, 7.72, 18.126], [1.902, 0.727, 14.635], [7.763, 5.358, 14.31], [10.223, 9.371, 19.426], [4.748, 6.634, 14.346], [3.298, 5.527, 17.474], [9.829, 8.525, 18.502], [0.161, 1.852, 16.209], [8.878, 4.586, 12.081], [0.851, 5.752, 12.134], [0.525, 1.667, 19.066], [10.22, 7.263, 12.69], [4.158, 7.562, 14.961], [0.959, 4.091, 13.37], [3.416, 10.214, 13.947], [5.054, 4.364, 15.792]]}, "structure_after_r2SCAN": {"cell_angstrom": [10.5, 10.5, 30.0], "elements": "Si Si O O Si O Si O Si Si O O O O O O Si O O Si O O Si O O O O O Si O O O O Si O O Si Si O O Si O Si Si O O Si Si O O O O O O Si O O O O O O O Si O O Si O Si Si O O Si O O O O O O Hf O Hf O O O Hf O O O O O O O Hf O O Hf O O O Hf O Hf Hf Hf Hf O Hf O Hf Hf O Hf O O O O O Hf O O Hf Hf O O Hf Hf O O O O O O O O O Hf Hf O O O Hf O Hf Hf O Sn O Sn Sn O O O O O O O O O C O O O O Sn C Sn Sn O", "tags": "010100001110000111011110010011111110011000011100010101100011100111101110222111122111211111221222111121221221211221212112212121111211122211211112111111111111111111111111", "positions_angstrom": [[4.026, 0.804, 6.279], [5.356, 1.628, 12.393], [7.85, 9.579, 5.433], [8.11, 5.651, 9.705], [6.425, 9.243, 6.191], [7.815, 1.216, 8.647], [9.622, 6.257, 6.108], [5.628, 2.714, 8.926], [7.668, 4.496, 13.214], [2.766, 2.673, 10.793], [1.994, 9.851, 9.628], [0.784, 2.546, 5.588], [5.471, 4.987, 5.639], [0.204, 5.222, 5.408], [9.85, 6.064, 7.727], [6.613, 7.65, 10.17], [6.964, 2.114, 9.724], [4.036, 2.095, 11.583], [6.724, 6.075, 7.7], [6.717, 6.275, 9.311], [10.327, 4.412, 9.82], [3.425, 4.087, 10.162], [8.86, 4.485, 10.455], [9.876, 7.841, 5.761], [8.093, 5.905, 5.599], [8.933, 7.31, 11.362], [2.8, 4.302, 5.527], [1.184, 4.244, 7.601], [9.35, 5.504, 15.318], [7.464, 9.049, 12.507], [1.613, 6.253, 9.19], [2.31, 1.934, 9.458], [5.369, 0.151, 12.992], [4.756, 4.076, 9.168], [5.494, 5.338, 9.835], [3.598, 0.368, 7.813], [8.024, 10.09, 8.557], [2.287, 9.11, 11.059], [5.111, 2.541, 13.838], [4.524, 2.376, 6.123], [1.084, 0.961, 5.891], [5.212, 10.276, 5.807], [9.383, 9.387, 6.003], [7.797, 8.391, 11.058], [8.066, 3.18, 10.074], [2.508, 3.645, 14.659], [1.238, 4.073, 5.989], [2.177, 0.593, 8.601], [4.113, 4.438, 7.78], [9.588, 8.4, 14.076], [6.049, 7.687, 5.792], [6.448, 6.318, 17.583], [2.629, 0.649, 5.411], [8.25, 9.589, 10.06], [8.217, 9.276, 13.945], [6.734, 9.429, 7.793], [9.28, 9.691, 7.608], [1.032, 0.646, 7.479], [6.498, 1.639, 11.226], [1.537, 3.037, 11.678], [0.922, 8.532, 11.668], [10.432, 10.447, 5.31], [4.257, 4.004, 6.223], [8.638, 0.303, 14.239], [3.138, 5.115, 12.568], [2.121, 2.247, 15.478], [2.875, 10.176, 12.094], [0.467, 5.274, 8.621], [5.346, 5.104, 17.205], [3.332, 7.834, 10.896], [7.231, 8.712, 15.126], [6.55, 6.152, 6.106], [6.248, 10.074, 23.677], [8.713, 8.655, 22.334], [3.698, 10.198, 23.79], [7.754, 6.474, 20.239], [9.283, 1.57, 18.166], [0.921, 1.318, 21.72], [4.595, 4.62, 13.805], [0.721, 10.226, 23.833], [10.549, 1.651, 23.48], [2.825, 10.002, 17.653], [1.005, 8.516, 21.77], [9.404, 4.01, 15.971], [10.316, 4.989, 23.347], [2.413, 6.77, 19.953], [9.236, 4.666, 18.535], [9.213, 9.016, 17.765], [7.226, 1.669, 16.474], [1.059, 5.006, 21.761], [3.809, 6.855, 23.718], [8.737, 4.803, 22.163], [5.473, 3.212, 20.037], [1.313, 3.314, 23.627], [9.182, 6.681, 23.808], [7.469, 10.259, 22.107], [10.663, 5.753, 14.333], [2.614, 10.433, 20.129], [6.499, 4.071, 21.508], [10.426, 3.346, 17.706], [6.277, 1.599, 21.871], [2.342, 8.676, 19.209], [4.952, 8.537, 23.228], [2.642, 3.31, 22.101], [7.425, 0.855, 18.363], [3.465, 8.564, 21.814], [2.354, 10.261, 22.184], [5.557, 6.424, 21.643], [5.004, 1.351, 23.481], [8.34, 4.289, 20.142], [5.09, 5.204, 19.512], [10.374, 8.33, 23.385], [1.122, 6.741, 23.689], [6.194, 8.793, 21.336], [3.543, 5.102, 21.873], [7.228, 2.7, 19.341], [6.53, 2.041, 24.489], [2.982, 5.105, 18.999], [8.238, 10.709, 20.157], [9.4, 3.261, 24.189], [7.678, 6.629, 22.29], [5.413, 2.265, 16.068], [8.788, 1.171, 22.759], [9.205, 6.612, 16.457], [5.072, 5.238, 23.382], [2.942, 1.347, 18.627], [6.728, 9.281, 17.848], [4.371, 8.297, 18.876], [5.402, 3.547, 17.817], [4.228, 3.315, 23.551], [10.363, 2.833, 13.617], [4.783, 7.946, 16.094], [3.229, 2.221, 16.722], [6.301, 7.067, 23.664], [3.482, 1.446, 21.959], [2.436, 6.765, 22.12], [9.143, 2.102, 14.848], [3.313, 8.413, 14.464], [6.76, 4.594, 24.169], [9.59, 2.887, 20.687], [10.094, 1.118, 20.031], [1.492, 4.445, 18.006], [5.85, 7.14, 19.876], [7.59, 3.108, 23.249], [4.811, 0.288, 15.668], [4.793, 9.595, 17.299], [3.362, 3.12, 19.888], [7.718, 7.806, 16.776], [2.58, 6.045, 10.868], [6.175, 4.82, 12.678], [5.174, 1.004, 18.397], [7.679, 3.059, 13.931], [0.747, 7.988, 17.916], [2.272, 0.975, 14.528], [8.059, 5.625, 14.328], [10.783, 9.672, 19.194], [4.56, 6.599, 14.393], [3.829, 5.672, 17.319], [10.376, 8.853, 18.245], [0.623, 2.164, 16.096], [8.817, 4.622, 12.068], [0.84, 5.769, 11.889], [1.113, 1.936, 18.893], [10.344, 7.288, 12.69], [4.229, 7.655, 14.983], [1.159, 4.229, 13.198], [3.665, 10.306, 13.884], [5.482, 4.43, 15.666]]}, "run_times": ["melt and quench of 2 cells with the learned potential PET-MAD, 64 runs (168 atoms): 2,251 to 5,944 s each on 4 vCPUs (AMD EPYC, Intel Xeon).", "r²SCAN relaxation, 119 runs (168 atoms): 182 to 920 s each on 16 vCPUs (AMD EPYC, Intel Xeon).", "HSE06 single point, 4 runs (168 atoms): 528 to 928 s each on 16 vCPUs (AMD EPYC, Intel Xeon)."]}